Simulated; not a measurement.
{"formula": "La4Ge2AsCl", "space_group": "I4/mmm", "property": "band gap", "method": {"name": "HSE06, without phonons or spin–orbit coupling", "program": "dft", "known_error": "In our tests HSE06 closed several narrow gaps, of up to 0.3 eV, and an optical one of 0.75 eV. A zero can also be false where the real crystal has a lower symmetry."}, "notes": ["The calculation keeps the crystal's symmetry, so it could miss a gap that needs orbitals or charges to order, or atoms to pair."], "structure": {"cell": {"a": 6.141, "c": 12.286}, "sites": [["La", "4c", 0, 0.5, 0], ["La", "4e", 0, 0, 0.2444], ["Ge", "4d", 0, 0.5, 0.25], ["As", "2a", 0, 0, 0], ["Cl", "2b", 0, 0, 0.5]], "relaxed_in": "r²SCAN+rVV10", "starting_structure": "a calculated one from the Alexandria database"}, "values": {"band_gap_eV": 0.0}, "ground_state": {"method": "r²SCAN+rVV10", "program": "dft", "energy_above_hull_meV_per_atom": 10, "band_gap_eV": 0.0, "magnetic_order": "none"}, "run_times": {"this_property": ["HSE06 single point with band energies (8 atoms, 75 k-points, bands at 3 k-points): 16 s on 16 vCPUs (Intel Xeon)."]}}